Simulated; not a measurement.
{"formula": "MnSe2O5", "space_group": "C2/c", "property": "phonon spectrum", "method": {"name": "harmonic phonons by finite displacements in r²SCAN+U", "program": "The DFT code for the forces and phonopy 4.13 for the interpolation, with our own scripts for the force constants and sums", "known_error": "In our tests of r²SCAN on magnetic insulators, mostly with a U, the highest optical frequency at Γ, without any longitudinal shift, was typically 1% from the measured one and at worst 35% (17 crystals), and the entropy, which lacks the spins' part, up to 22% too low (4)."}, "notes": ["The force constants are from frozen waves at 6 distinct wavevectors, on a superlattice that is at least 11 Å across. One further wave was calculated apart, and the interpolation doesn't use it.", "The LO–TO splitting is from Born charges and ε∞ found by perturbation theory with PBEsol+U, on the crystal as relaxed in PBEsol+U, with a U of 3.9 eV on Mn, so the longitudinal modes and the highest frequency are less sure than the rest.", "The optical frequencies at Γ are without the shift of the longitudinal modes.", "The sums over the modes are given whether or not the crystal survives to each temperature, and leave out anharmonicity, thermal expansion and the spins' part.", "An instability between the calculated wavevectors could be missed, as could a weak one to a uniform strain.", "The Debye temperature is that of a Debye spectrum with the same mean frequency, and can lie far from the usual one, which rests on the sound waves.", "Wavevectors q are in the reciprocal axes of the conventional cell. After ≡ comes the shortest equivalent one.", "The remaining notes are on the crystal's structure and ground state.", "In our tests on oxides of divalent Mn or Ni, the gap in r²SCAN with a U was mostly too narrow, by up to 1.8 eV.", "r²SCAN+U can choose the wrong magnetic order, or give one to a crystal that really has none."], "caution": "Some of these results are doubtful; see the notes after them.", "structure": {"cell": {"a": 8.039, "b": 10.951, "c": 5.881, "beta": 118.28}, "sites": [["Mn", "4e", 0, 0.0815, 0.25], ["Se", "8f", 0.1492, 0.3577, 0.1217], ["O", "4e", 0, 0.4203, 0.25], ["O", "8f", 0.154, 0.0663, 0.6712], ["O", "8f", 0.1901, 0.2146, 0.2282]], "relaxed_in": "r²SCAN+U (U = 1.7 eV on Mn)", "starting_structure": "a calculated one from the Materials Project"}, "values": {"has_imaginary_modes": false, "highest_frequency_cm-1": 908, "optical_frequencies_at_gamma_cm-1": [44, 63, 79, 92, 94, 99, 107, 128, 134, 137, 143, 152, 159, 195, 199, 210, 226, 229, 232, 234, 242, 248, 266, 276, 288, 323, 341, 371, 371, 410, 420, 431, 436, 440, 464, 526, 563, 749, 749, 780, 786, 838, 842, 858, 860], "highest_longitudinal_frequency_at_gamma_cm-1": 906, "frequencies_at_zone_boundary_cm-1": {"q = (1, 0, 0) ≡ (0, 1, 0)": [25, 38, 66, 68, 82, 97, 100, 104, 117, 123, 124, 135, 148, 162, 166, 170, 175, 184, 191, 203, 219, 238, 240, 242, 247, 259, 262, 298, 330, 330, 362, 378, 428, 435, 438, 442, 450, 454, 534, 577, 749, 754, 776, 835, 835, 841, 848, 908], "q = (1, 0, 1/2)": [32, 32, 64, 64, 89, 89, 108, 108, 121, 121, 133, 133, 144, 144, 158, 158, 192, 192, 201, 201, 225, 225, 242, 242, 250, 250, 292, 292, 327, 327, 378, 378, 421, 421, 440, 440, 451, 451, 566, 566, 744, 744, 802, 802, 840, 840, 868, 868], "q = (1/2, 1/2, 1/2)": [39, 43, 64, 79, 85, 95, 97, 101, 107, 115, 131, 133, 139, 141, 161, 172, 186, 188, 193, 220, 226, 230, 238, 239, 250, 261, 267, 281, 338, 356, 367, 373, 423, 426, 432, 440, 448, 458, 551, 596, 746, 760, 785, 798, 841, 854, 855, 861], "q = (0, 0, 1/2)": [41, 41, 62, 62, 76, 76, 77, 77, 97, 97, 128, 128, 149, 149, 160, 160, 181, 181, 231, 231, 235, 235, 244, 244, 249, 249, 288, 288, 334, 334, 374, 374, 430, 430, 441, 441, 444, 444, 550, 550, 756, 756, 786, 786, 846, 846, 856, 856], "q = (1/2, 1/2, 0)": [42, 56, 58, 64, 72, 92, 98, 109, 118, 118, 126, 131, 147, 152, 157, 166, 175, 182, 207, 208, 221, 239, 242, 243, 253, 264, 271, 277, 339, 357, 366, 370, 423, 430, 435, 436, 450, 451, 556, 592, 748, 766, 782, 809, 839, 845, 871, 873]}, "dispersion_cm-1": {"(ζ, 0, 0)": {"ζ = 0": [0, 0, 0, 56, 63, 79, 92, 94, 99, 107, 128, 134, 137, 143, 152, 159, 195, 199, 225, 226, 229, 232, 235, 242, 252, 266, 276, 288, 341, 347, 371, 371, 412, 420, 431, 436, 440, 464, 563, 630, 749, 780, 786, 796, 838, 847, 858, 860], "ζ = 1/2*": [40, 49, 68, 68, 86, 87, 102, 103, 110, 114, 130, 140, 141, 144, 152, 154, 184, 185, 210, 217, 220, 227, 240, 248, 257, 261, 270, 279, 344, 352, 366, 370, 425, 431, 431, 439, 444, 455, 553, 604, 746, 762, 787, 813, 839, 846, 853, 882], "ζ = 1": [25, 38, 66, 68, 82, 97, 100, 104, 117, 123, 124, 135, 148, 162, 166, 170, 175, 184, 191, 203, 219, 238, 240, 242, 247, 259, 262, 298, 330, 330, 362, 378, 428, 435, 438, 442, 450, 454, 534, 577, 749, 754, 776, 835, 835, 841, 848, 908]}, "(0, ζ, 0)": {"ζ = 0": [0, 0, 0, 44, 63, 79, 92, 94, 99, 107, 128, 137, 143, 146, 152, 159, 196, 199, 210, 226, 229, 234, 242, 248, 261, 266, 276, 297, 323, 341, 371, 372, 410, 420, 436, 440, 448, 465, 526, 563, 749, 780, 786, 792, 838, 842, 860, 906], "ζ = 1/2*": [25, 39, 45, 67, 69, 82, 97, 100, 109, 116, 122, 131, 137, 156, 161, 164, 191, 193, 202, 212, 231, 238, 238, 246, 253, 264, 266, 297, 325, 336, 366, 376, 419, 429, 437, 437, 451, 460, 531, 568, 747, 772, 776, 811, 836, 846, 855, 907], "ζ = 1": [25, 38, 66, 68, 82, 97, 100, 104, 117, 123, 124, 135, 148, 162, 166, 170, 175, 184, 191, 203, 219, 238, 240, 242, 247, 259, 262, 298, 330, 330, 362, 378, 428, 435, 438, 442, 450, 454, 534, 577, 749, 754, 776, 835, 835, 841, 848, 908]}, "(0, 0, ζ)": {"ζ = 0": [0, 0, 0, 51, 63, 79, 92, 95, 99, 107, 128, 134, 137, 143, 159, 163, 195, 199, 223, 226, 229, 232, 234, 242, 248, 266, 276, 288, 333, 341, 371, 371, 420, 431, 436, 440, 446, 464, 526, 563, 749, 775, 780, 786, 838, 852, 858, 860], "ζ = 1/4": [25, 31, 46, 60, 61, 71, 90, 91, 96, 116, 126, 133, 134, 150, 151, 161, 184, 196, 227, 230, 232, 235, 240, 241, 249, 256, 279, 292, 333, 338, 372, 373, 423, 430, 438, 439, 447, 457, 533, 561, 749, 766, 783, 786, 840, 852, 858, 858], "ζ = 1/2": [41, 41, 62, 62, 76, 76, 77, 77, 97, 97, 128, 128, 149, 149, 160, 160, 181, 181, 231, 231, 235, 235, 244, 244, 249, 249, 288, 288, 334, 334, 374, 374, 430, 430, 441, 441, 444, 444, 550, 550, 756, 756, 786, 786, 846, 846, 856, 856]}}, "density_of_states": {"bin_width_cm-1": 50, "percent_of_modes": [4, 11, 14, 9, 13, 7, 3, 5, 10, 2, 1, 3, 0, 0, 2, 5, 5, 4, 0]}, "mean_frequency_cm-1": 337, "mean_frequency_by_element_cm-1": {"Mn": 180, "Se": 245, "O": 405}, "debye_temperature_of_the_mean_frequency_K": 646, "widest_gap_cm-1": 70, "branch_groups": [{"branches": 28, "range_cm-1": [0, 298], "kinetic_energy_percent": {"O": 48, "Se": 32, "Mn": 21}}, {"branches": 4, "range_cm-1": [323, 382], "kinetic_energy_percent": {"O": 75, "Se": 22}}, {"branches": 6, "range_cm-1": [410, 465], "kinetic_energy_percent": {"O": 85, "Se": 14}}, {"branches": 2, "range_cm-1": [526, 671], "kinetic_energy_percent": {"O": 87, "Se": 12}}, {"branches": 8, "range_cm-1": [741, 908], "kinetic_energy_percent": {"O": 85, "Se": 15}}], "zero_point_energy_meV_per_atom": 62.6, "vibrational_free_energy_meV_per_atom": {"50 K": 62, "100 K": 59, "200 K": 46, "298 K": 25, "600 K": -76, "1000 K": -265}, "vibrational_entropy_J_per_K_mol_atoms": {"50 K": 2.8, "100 K": 7.8, "200 K": 16.9, "298 K": 24.1, "600 K": 39.1, "1000 K": 51.2}, "isochoric_heat_capacity_J_per_K_mol_atoms": {"50 K": 4.7, "100 K": 10.1, "200 K": 16.2, "298 K": 19.4, "600 K": 23.1, "1000 K": 24.2}, "isochoric_specific_heat_at_298_K_J_per_g_K": 0.531, "mean_on_site_force_constant_N_per_m": {"Mn": 125, "Se": 518, "O": 217}, "rms_displacement_along_one_axis_at_298_K_Å": null, "rms_displacement_along_one_axis_at_0_K_Å": null, "rms_displacement_by_axis_at_298_K_Å": null}, "ground_state": {"method": "r²SCAN+U", "program": "dft", "energy_above_hull_meV_per_atom": 0, "magnetic_order": "antiferromagnetic"}, "notes_on_the_results": {"notes": ["No mode is imaginary at the wavevectors that were calculated. Between them the interpolation dips to 28i cm⁻¹ in a few modes, which is probably its own error. Calculated directly at q = (2/3, 0, −1/3), where it gave 23i, the lowest mode is 26 cm⁻¹. At its other dips, calculated directly, the lowest mode is 25 cm⁻¹ at q = (0, 0, 1/4). The interpolation dips at q = (1/6, 1/2, 1/3) too, where there is no direct result.", "The zone's boundary is listed only where a wave doubles the cell. The softest mode there has 54% of its kinetic energy on O, 26% on Mn and 20% on Se. O moves furthest.", "The displacements are unsettled and may be far off, and the sums at 50 to 200 K are less sure than the rest, since they rest on the longest waves, which the interpolation makes too soft.", "The forces are those of its calculated antiferromagnetic order at 0 K.", "The dispersion's lines are in the reciprocal axes of the conventional cell, and run from Γ up to the wave that doubles the primitive cell. A point with * is interpolated, which is least sure for the lowest branches, and can make a real mode imaginary. At ζ = 0 the longitudinal modes have their shift for that direction. Here the interpolation may well make the lowest modes too soft."]}, "run_times": {"this_property": ["r²SCAN+U single point, 152 runs (spin-polarised): from 21 s (32 atoms, 48 k-points) to 2.6 min (128 atoms, 12 k-points) on 16 vCPUs (AMD EPYC), summing to 2.5 h.", "PBEsol+U single point (32 atoms, 24 k-points, spin-polarised): 25 s on 4 vCPUs (AMD EPYC).", "PBEsol+U single point (32 atoms, 90 k-points, spin-polarised): 21 s on 16 vCPUs (AMD EPYC).", "PBEsol+U relaxation (32 atoms, 24 k-points, spin-polarised, 9 steps): 23 s on 16 vCPUs (AMD EPYC).", "PBEsol+U single point with band energies, 3 runs (32 atoms, 90 k-points, spin-polarised): from 28 s (bands at 27 k-points) to 50 s (bands at 80 k-points) on 16 vCPUs (AMD EPYC), summing to 1.8 min.", "PBEsol+U DFPT permittivity and Born charges with their ground state (32 atoms, 40 k-points, 48-point k-mesh for the field's response in a reduced basis, spin-polarised): 13 min on 16 vCPUs (AMD EPYC).", "phonopy, phonon spectrum and thermal properties from given force constants (16 atoms): 6 s on 4 vCPUs (AMD EPYC).", "phonopy, phonon density of states from given force constants (16 atoms): 3 s on 4 vCPUs (AMD EPYC).", "phonopy, phonon dispersion from given force constants (16 atoms): 2 s on 4 vCPUs (AMD EPYC).", "Together these used 44 vCPU-hours."]}}